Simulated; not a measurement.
{"formula": "Tl3Mn2SnCl9", "space_group": "P-3m1", "property": "refractive index and optical absorption", "method": {"name": "r²SCAN+U+rVV10 by independent particles, moved to HSE06's gap, without excitons, local fields, phonons or spin–orbit coupling", "program": "dft", "known_error": "We have no test on magnets, and in our tests on 54 other crystals with direct gaps over 1.2 eV, it missed the refractive index measured below the gap by 3% on average."}, "notes": ["In a magnet one shift for all transitions is crude, and those within an ion's own shell, which colour many such crystals, are missing. If p, d or f levels of Tl form a band edge, spin–orbit coupling mixes them, which can brighten a weak or forbidden transition, though not one that parity forbids.", "Spin–orbit coupling, which is left out, narrows the band gap by an estimated 0.35 eV, and may move the onsets by as much.", "The onsets share the error of HSE06's gap. In our tests on 44 magnetic insulators of 3d metals, HSE06 missed the measured gap, mostly an edge of absorption, by 0.7 eV on average, and was usually too wide.", "The remaining notes are on the crystal's structure and ground state.", "In our tests on five chlorides and bromides, the gap in r²SCAN with a U was up to 1.5 eV too narrow.", "With spin–orbit coupling a gap in r²SCAN+U+rVV10 is usually too narrow, so it needn't be nearer the real one than the gap without.", "r²SCAN+U+rVV10 can choose the wrong magnetic order, or give one to a crystal that really has none."], "structure": {"cell": {"a": 7.182, "c": 9.24}, "sites": [["Tl", "1a", 0, 0, 0], ["Tl", "2d", "1/3", "2/3", 0.2843], ["Mn", "2d", "1/3", "2/3", 0.8406], ["Sn", "1b", 0, 0, 0.5], ["Cl", "3e", 0.5, 0, 0], ["Cl", "6i", 0.1695, 0.8305, 0.6915]], "relaxed_in": "r²SCAN+U+rVV10 (U = 1.7 eV on Mn)", "starting_structure": "a calculated one from the Alexandria database"}, "values": {"refractive_index_at_long_wavelengths": 2.02, "electronic_permittivity": 4.07, "refractive_index_at_589_nm": 2.09, "refractive_index_at_589_nm_by_polarisation": {"across c": 2.08, "along c": 2.1}, "birefringence_at_long_wavelengths": 0.021, "birefringence_at_589_nm": 0.021, "abbe_number": 19, "onset_of_direct_absorption_at_1_per_μm_eV": 3.8, "onset_above_band_gap_eV": 0.23, "onset_of_direct_absorption_at_10_per_μm_eV": 3.96, "direct_absorption_at_589_nm_per_μm": 0, "efficiency_of_an_ideal_solar_cell_0.5_μm_thick_by_direct_absorption_percent": 0.3}, "ground_state": {"method": "r²SCAN+U+rVV10", "program": "dft", "energy_above_hull_meV_per_atom": 52, "magnetic_order": "antiferromagnetic"}, "notes_on_the_results": {"notes": ["Every transition is moved up by 0.62 eV, which makes the least direct gap 3.67 eV, as in HSE06. The band gap in HSE06 is 3.56 eV, and without phonons nothing is absorbed between the two.", "The transition across r²SCAN+U+rVV10's least direct gap, at L, is forbidden or nearly so: its Kane energy 2|p|²/m is under 0.01 eV. The first transition at that point whose mean Kane energy is 1 eV or more lies 0.78 eV higher.", "The polarisations' onsets lie close together: their spread, from where one reaches 1 per μm to where all do, is 0.04 eV.", "Up to 11 eV, the mean ε₂, smoothed by 0.1 eV, has peaks of 2.9 at 5.0 eV and 7.0 at 6.7 eV."]}, "run_times": {"this_property": ["HSE06 single point with band energies (15 atoms, 18 k-points, bands at 3 k-points, spin-polarised): 76 s on 16 vCPUs (Intel Xeon).", "r²SCAN+U+rVV10 single point with independent-particle optics (15 atoms, 108 k-points, 157 bands, k·p interpolation between the k-points, spin-polarised): 92 s on 16 vCPUs (Intel Xeon).", "r²SCAN+U+rVV10 single point with independent-particle optics (15 atoms, 108 k-points, 1 k-point for the optics, 42 empty bands, spin-polarised): 86 s on 16 vCPUs (Intel Xeon).", "Together these used 68 vCPU-minutes."]}}